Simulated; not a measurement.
{"formula": "NaAlMo2O8", "space_group": "C2/c", "property": "relaxed structure and formation energy", "method": {"name": "r²SCAN", "program": "dft", "known_error": "On oxides and halides in our tests, it missed measured formation enthalpies by 0.07 eV per atom and volumes by 1% on average. Its competing phases and elements may have used any of our builds. Put on one zero, their energies agreed within 0.13 meV per atom in nine of ten, but about one magnetic run in fifty ended in another state."}, "notes": ["The hull is built from a list of measured and predicted phases of these elements, in the same method. Most of those were relaxed by a learned potential and then loosely by DFT, which in a few left the potential's cell as it was.", "In our tests the cohesive energies of 22 transition metals missed by 0.4 eV per atom on average, and a compound carries its elements' errors in proportion.", "A label such as O1 counts that element's sites, in the structure's order.", "Through its 6 O, Na shares edges with 2 Al, and corners with 6 Mo. Through its 6 O, Al shares edges with 2 Na, and corners with 6 Mo. Through its 4 O, Mo shares corners with 3 Na and 3 Al.", "The formation energy is relative to bcc Na, fcc Al, bcc Mo and O₂ molecules.", "Our list of phases has no other structure of this formula, so none was compared.", "In a wide-gap oxide of Ti, V, Nb, Ta, Mo or W, the gap in r²SCAN is typically 0 to 15% below the measured edge of absorption, by our tests."], "values": {"formation_energy_eV_per_atom": -2.405, "energy_above_hull_meV_per_atom": 0, "cohesive_energy_eV_per_atom": 5.63, "band_gap_eV": 4.24, "gap_is_direct": false, "least_direct_gap_eV": 4.34, "density_g_per_cm3": 3.66, "volume_Å3_per_atom": 14.0, "magnetic_order": "none", "dimensions_of_bonding": 3, "is_polar": false, "nearest_neighbours_Å": {"Mo–O": 1.72, "Al–O": 1.88, "Na–O": 2.37}, "neighbours": {"Na": "6 O (2 at 2.37, 2 at 2.44 and 2 at 2.69 Å) [2 more O at 3.15 Å]", "Al": "6 O (2 at 1.88, 2 at 1.89 and 2 at 1.90 Å) [AlO₆ octahedron]", "Mo": "4 O at 1.72 to 1.80 Å [MoO₄ tetrahedron]", "O1": "1 Mo at 1.80 Å, 1 Al at 1.89 Å (Mo–O–Al 130°) and 1 Na at 2.37 Å", "O2": "1 Mo at 1.76 Å and 1 Al at 1.90 Å (Mo–O–Al 162°)", "O3": "1 Mo at 1.79 Å, 1 Al at 1.88 Å (Mo–O–Al 150°) and 1 Na at 2.69 Å", "O4": "1 Mo at 1.72 Å and 1 Na at 2.44 Å"}, "shortest_distances_of_other_pairs_Å": {"Al–Mo": 3.35, "Na–Al": 3.35, "Na–Mo": 3.42}, "lowest_mixture_of_other_formulas": [{"formula": "Al2Mo3O12", "space_group": "Pbcn", "share_of_atoms": 0.472, "formation_energy_eV_per_atom": -2.462, "structure_is_from": "the Materials Project"}, {"formula": "Na2Mo2O7", "space_group": "Cmce", "share_of_atoms": 0.458, "formation_energy_eV_per_atom": -2.205, "structure_is_from": "the Materials Project"}, {"formula": "Al2O3", "space_group": "R-3c", "share_of_atoms": 0.069, "formation_energy_eV_per_atom": -3.308, "structure_is_from": "the Materials Project"}], "energy_above_that_mixture_meV_per_atom": -2}, "measured": ["Measured at an unlisted temperature: a = 9.621 Å, b = 5.339 Å, c = 13.146 Å and β = 90.01° (Kolitsch et al., Acta Crystallographica E, 2003; COD 2201756). The relaxed volume is 0.5% smaller. In the measured cell, the relaxed fractional coordinates put every atom within 0.15 Å of its measured place.", "Measured: density 3.638 g/cm³ (monoclinic, theoretical density from crystal structure).", "Measured: optical gap 4.5 eV (monoclinic, ceramic, diffuse reflectance).", "Measured: volume 14.07 Å³/atom (diffraction)."], "structure": {"cell": {"a": 9.636, "b": 5.238, "c": 13.313, "beta": 90.49}, "sites": [["Na", "4e", 0, 0.0755, 0.25], ["Al", "4a", 0, 0, 0], ["Mo", "8f", 0.1736, 0.4655, 0.6189], ["O", "8f", 0.0731, 0.1769, 0.6126], ["O", "8f", 0.0952, 0.3001, 0.0426], ["O", "8f", 0.1518, 0.0903, 0.4202], ["O", "8f", 0.171, 0.4172, 0.2396]], "relaxed_in": "r²SCAN", "before_relaxation": {"source": "a measured one from the Crystallography Open Database", "space_group": "C2/c", "cell": {"a": 9.621, "b": 5.339, "c": 13.146, "beta": 90.01}, "sites": [["Na", "4e", 0, 0.0685, 0.25], ["Al", "4a", 0, 0, 0], ["Mo", "8f", 0.1697, 0.4692, 0.6221], ["O", "8f", 0.0733, 0.1828, 0.6106], ["O", "8f", 0.0883, 0.293, 0.0514], ["O", "8f", 0.1555, 0.0711, 0.4187], ["O", "8f", 0.1675, 0.4371, 0.247]]}}, "notes_on_the_results": {"notes": ["DFT reaches this structure both by itself and after a learned potential has taken the relaxation's first steps. No distortion of lower symmetry was looked for, except any that an order of spins or orbitals brings, so the crystal may be unstable against one.", "The relaxed crystal is itself among the listed phases, one from the Materials Project, and the Materials Project or the COD lists a sample in its space group.", "No moments survive from a start with parallel spins.", "The band gap is indirect, from Γ to the zone-boundary point k = (0.5, 0.5, −0.5). The least direct gap lies at the zone-boundary point k = (0.5, 0.5, 0). Here k is in the reciprocal axes of the conventional cell."]}, "run_times": {"relaxation_and_ground_state": ["r²SCAN single point, 2 runs (24 atoms, 30 k-points, spin-polarised): 14 s each on 4 vCPUs (AMD EPYC).", "r²SCAN single point (24 atoms, 120 k-points): 12 s on 16 vCPUs (AMD EPYC).", "r²SCAN relaxation, 2 runs (24 atoms): 8 s (16 k-points, 6 steps) and 11 s (30 k-points, 7 steps) on 16 vCPUs (AMD EPYC).", "r²SCAN single point with band energies, 2 runs (24 atoms, 30 k-points): 9 s (bands at 34 k-points) and 13 s (bands at 78 k-points) on 16 vCPUs (AMD EPYC).", "Together these used 16 vCPU-minutes."]}}